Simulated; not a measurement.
{"formula": "CoNiP", "space_group": "F-43m", "property": "magnetic moments under pressure", "method": {"name": "r²SCAN, from cells of slightly less and more volume with the shape and atoms relaxed, at 0 K", "program": "dft", "known_error": "In our tests of r²SCAN on three strongly magnetic metals, the net moment's fall with pressure was within 12% of the measured one in two of them, but three times too small in YFe₂, and in 29 crystals whose d ln m/d ln V was 1 or more, another meta-GGA found no magnetic order in half, and typically differed by a factor of two in the rest."}, "notes": ["The remaining notes are on the crystal's structure and ground state.", "r²SCAN can give a metal moments that are too large, or that the real one lacks, and can choose the wrong order."], "structure": {"cell": {"a": 5.162}, "sites": [["Co", "4a", 0, 0, 0], ["Ni", "4b", 0.5, 0.5, 0.5], ["P", "4c", 0.25, 0.25, 0.25]], "relaxed_in": "r²SCAN", "starting_structure": "a calculated one from the Alexandria database"}, "values": {"log_moment_slope_with_log_volume": 4.52, "hydrostatic_bulk_modulus_GPa": 199}, "ground_state": {"method": "r²SCAN", "program": "dft", "energy_above_hull_meV_per_atom": 0, "magnetic_order": "antiferromagnetic"}, "notes_on_the_results": {"notes": ["With 2% less and more volume (steps of 0.02 in ln V), and the shape and atoms relaxed, in the same magnetic order, the pressure changes by +4.17 and −3.78 GPa, which is a bulk modulus of 199 GPa.", "The integral of the spin density's size, which is 0.34 μB per atom, changes by −9.34% when squeezed and by +8.72% when stretched, so d ln m/d ln V is 4.52."]}, "run_times": {"this_property": ["r²SCAN relaxation in a fixed cell, 7 runs (6 atoms, 1,280 k-points, spin-polarised, 1 step): 8 to 13 s each on 16 vCPUs (AMD EPYC), summing to 77 s."]}}